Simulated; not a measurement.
{"formula": "BaAl2Si2O8", "space_group": "P2_1/c", "property": "electric field gradients and quadrupole couplings", "method": {"name": "r²SCAN", "program": "dft", "known_error": "In our tests on 74 crystals, 83 quadrupole couplings of various elements lay typically 10% from the measured ones, and within 25% four times in five, though small ones can be far off."}, "notes": ["The gradients are for atoms at rest. Vzz is the tensor's principal value of largest size. A coupling is the size of eQVzz/h, for the isotope's tabulated quadrupole moment Q (Stone, IAEA, INDC(NDS)-0833, 2021). A site's number counts its element's sites in the structure's order.", "The remaining notes are on the crystal's structure and ground state.", "The gap in r²SCAN is typically 20 to 30% too narrow, by our tests."], "values": {"sites": {"Ba": {"Vzz_1e21_V_per_m2": 8.72, "asymmetry": 0.33, "isotope": "137Ba", "quadrupole_coupling_size_MHz": 49.8, "highest_NQR_line_MHz": 25.3}, "Al1": {"Vzz_1e21_V_per_m2": -0.87, "asymmetry": 0.44, "Vzz_axis": "at 16° to its shortest bond (to O)", "isotope": "27Al", "quadrupole_coupling_size_MHz": 3.08, "highest_NQR_line_MHz": 0.893}, "Al2": {"Vzz_1e21_V_per_m2": 0.88, "asymmetry": 0.23, "Vzz_axis": "at 86° to its shortest bond (to O)", "isotope": "27Al", "quadrupole_coupling_size_MHz": 3.11, "highest_NQR_line_MHz": 0.922}, "Si1": {"Vzz_1e21_V_per_m2": 0.79, "asymmetry": 0.1}, "Si2": {"Vzz_1e21_V_per_m2": -0.93, "asymmetry": 0.17}, "O1": {"Vzz_1e21_V_per_m2": 5.47, "asymmetry": 0.62, "isotope": "17O", "quadrupole_coupling_size_MHz": 3.38, "highest_NQR_line_MHz": 0.953}, "O2": {"Vzz_1e21_V_per_m2": 5.17, "asymmetry": 0.45, "isotope": "17O", "quadrupole_coupling_size_MHz": 3.2, "highest_NQR_line_MHz": 0.925}, "O3": {"Vzz_1e21_V_per_m2": 5.86, "asymmetry": 0.47, "isotope": "17O", "quadrupole_coupling_size_MHz": 3.63, "highest_NQR_line_MHz": 1.05}, "O4": {"Vzz_1e21_V_per_m2": 5.28, "asymmetry": 0.16, "isotope": "17O", "quadrupole_coupling_size_MHz": 3.27, "highest_NQR_line_MHz": 0.975}, "O5": {"Vzz_1e21_V_per_m2": 6.26, "asymmetry": 0.15, "isotope": "17O", "quadrupole_coupling_size_MHz": 3.88, "highest_NQR_line_MHz": 1.16}, "O6": {"Vzz_1e21_V_per_m2": 5.98, "asymmetry": 0.52, "isotope": "17O", "quadrupole_coupling_size_MHz": 3.7, "highest_NQR_line_MHz": 1.06}, "O7": {"Vzz_1e21_V_per_m2": 5.42, "asymmetry": 0.41, "isotope": "17O", "quadrupole_coupling_size_MHz": 3.35, "highest_NQR_line_MHz": 0.976}, "O8": {"Vzz_1e21_V_per_m2": 5.63, "asymmetry": 0.62, "isotope": "17O", "quadrupole_coupling_size_MHz": 3.48, "highest_NQR_line_MHz": 0.981}}}, "structure": {"cell": {"a": 8.588, "b": 9.606, "c": 9.078, "beta": 90.17}, "sites": [["Ba", "4e", 0.249, 0.0887, 0.1028], ["Al", "4e", 0.0724, 0.6932, 0.0638], ["Al", "4e", 0.4306, 0.0785, 0.7246], ["Si", "4e", 0.0628, 0.0834, 0.7321], ["Si", "4e", 0.4409, 0.6988, 0.0684], ["O", "4e", 0.0039, 0.5727, 0.1945], ["O", "4e", 0.0456, 0.6364, 0.6315], ["O", "4e", 0.0502, 0.1849, 0.5905], ["O", "4e", 0.2408, 0.0885, 0.794], ["O", "4e", 0.265, 0.6646, 0.0199], ["O", "4e", 0.4404, 0.1846, 0.57], ["O", "4e", 0.4558, 0.6407, 0.6278], ["O", "4e", 0.4993, 0.5903, 0.1962]], "relaxed_in": "r²SCAN", "starting_structure": "a measured one from the Crystallography Open Database"}, "ground_state": {"method": "r²SCAN", "program": "dft", "energy_above_hull_meV_per_atom": 0, "magnetic_order": "none"}, "notes_on_the_results": {"notes": ["By Löwdin's projections, Al1's p orbital along the axis of Vzz holds 0.39 electrons, and the two across it 0.38 each on average; Al2's p orbital along the axis of Vzz holds 0.37 electrons, and the two across it 0.40 each on average. These counts move charge from anions to cations, so they compare only between sites with like neighbours, and to about 0.03 electron. In our tests an imbalance of under 0.2 electron followed the gradient poorly."]}, "run_times": {"this_property": ["r²SCAN single point with electric field gradients (52 atoms, 54 k-points): 19 s on 16 vCPUs (AMD EPYC).", "r²SCAN single point (52 atoms, 54 k-points): 37 s on 16 vCPUs (AMD EPYC).", "Together these used 15 vCPU-minutes."]}}